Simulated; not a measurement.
{"formula": "TaV2Sn", "space_group": "P4/mmm", "property": "Mössbauer parameters", "of": {"nucleus": "119Sn"}, "method": {"name": "r²SCAN", "program": "dft", "known_error": "In our tests its isomer shifts missed 27 measured ones by 0.12 mm/s on average, and its splittings were typically a quarter off, and too large for tin(II)."}, "notes": ["The parameters are for atoms at rest. Velocities are for the γ ray of 23.87 keV. The splitting has the sign of eQVzz, for the excited level's tabulated quadrupole moment Q of −132 mb (Stone, IAEA, INDC(NDS)-0833, 2021).", "The hyperfine field rests on the calculated magnetic order, leaves out its orbital and dipolar parts, and isn't given as a value. At Sb in Pd₂MnSb it was 15% too large (Phys. Rev. C 13, OSTI 7362589).", "The isomer shift is against CaSnO₃ or SnO₂, from the density at the nucleus by a straight line that is fitted to the measured shifts of 27 sites. How well it ranks similar crystals hasn't been tested.", "Spin–orbit coupling is left out, which can move the gradients at and beside Ta and Sn. In our tests it moved some heavy elements' by next to nothing, and Bi's in Bi₂Se₃ by over half.", "The gradients are those of the magnetic state, whose order, uneven filling of the orbitals or slight distortion can give a site a gradient or an asymmetry that the structure's symmetry forbids.", "The remaining notes are on the crystal's structure and ground state.", "r²SCAN can give a metal moments that are too large, or that the real one lacks, and can choose the wrong order.", "r²SCAN's large moments on V made several metals' volumes over 5% too large in our tests."], "values": {"sites": {"Sn": {"isomer_shift_mm_per_s": 1.6, "quadrupole_splitting_mm_per_s": 0.85, "Vzz_1e21_V_per_m2": -10.3, "asymmetry": 0, "Vzz_axis": "along c (towards a neighbouring Ta)", "contact_hyperfine_field_T": null}}}, "structure": {"cell": {"a": 3.351, "c": 5.998}, "sites": [["Ta", "1a", 0, 0, 0], ["V", "2h", 0.5, 0.5, 0.233], ["Sn", "1b", 0, 0, 0.5]], "relaxed_in": "r²SCAN", "starting_structure": "a calculated one from the Alexandria database"}, "ground_state": {"method": "r²SCAN", "program": "dft", "energy_above_hull_meV_per_atom": 42, "magnetic_order": "antiferromagnetic"}, "notes_on_the_results": {"notes": ["At Sn the calculation gives a contact hyperfine field of zero.", "By Löwdin's projections, Sn's valence shell holds 1.36 s and 3.12 p electrons, of which the p orbital along the axis of Vzz holds 1.12 electrons, and the two across it 1.00 each on average. These counts move charge from anions to cations, so they compare only between sites with like neighbours, and to about 0.03 electron. In our tests an imbalance of under 0.2 electron followed the gradient poorly. In a few test crystals an s electron was worth about +3.6 mm/s of shift, and a p electron −0.4."]}, "run_times": {"this_property": ["r²SCAN single point with electric field gradients, 2 runs (8 atoms, spin-polarised): 18 s (2,880 k-points) and 20 s (1,372 k-points) on 16 vCPUs (AMD EPYC).", "r²SCAN single point (8 atoms, 640 k-points, spin-polarised): 38 s on 4 vCPUs (AMD EPYC).", "Together these used 13 vCPU-minutes."]}}